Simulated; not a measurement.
{"formula": "Li4Cd", "space_group": "C2/m", "property": "orbital make-up of the electronic states", "method": {"name": "r²SCAN, with Löwdin's projections of the states", "program": "our DFT code", "known_error": "In our tests on 61 crystals, our DFT code and VASP agreed within 0.05 eV on a centre and 1 point on a share nine times in ten, but another choice of orbitals often changes a share by 10 to 60% of itself, and typically moves a centre by 0.1 eV, or by 0.3 for an early metal's d and 0.7 for a metal's p."}, "notes": ["Our DFT code projects the states on free atoms' orbitals, made orthogonal by Löwdin's method, and our own script averages over energy, so counts and shares are approximate.", "A shell's centre is the mean energy of the middle 80% of its filled states, over all its element's atoms, and its marks are the means around their 10% and 90% points. Its count includes its share of the bonds, so a formally empty shell has one too.", "In our tests against measurement (in arXiv:1505.05245 and arXiv:2007.11150), r²SCAN put the d states of Zn and Cd 1.6 to 3.2 eV too high.", "Energies are from the Fermi level, and states are counted down to −17 eV. A shell may have gaps between its marks, so its centre is a mean and needn't be a level. Weight in a distant band can pull a mark far out, and the centre too.", "Densities of states are of both spins, and are converged to about 5%, except beside narrow peaks and in dips. Those at the Fermi level are averaged over about 0.1 eV, so beside a steep edge they take in its tail.", "The remaining notes are on the crystal's structure and ground state.", "The crystal's structure is within 0.1 Å of space group I4/m."], "caution": "Some of these results are doubtful; see the notes after them.", "structure": {"cell": {"a": 9.349, "b": 4.262, "c": 6.608, "beta": 134.71}, "sites": [["Li", "4i", 0.2072, 0, 0.6041], ["Li", "4i", 0.3966, 0, 0.1892], ["Cd", "2a", 0, 0, 0]], "relaxed_in": "r²SCAN", "starting_structure": "a calculated one from the Alexandria database"}, "values": {"filled_shells": {"Cd 4d": {"electrons_per_atom": 10.0, "centre_eV": -8.89, "lower_mark_eV": -8.9, "upper_mark_eV": -8.8}}, "states_at_the_fermi_level_per_eV_per_atom": 0.39, "mean_states_per_eV_per_atom_in_ranges_from_the_fermi_level": {"−1.5 to 0 eV": 0.34, "−0.3 to 0 eV": 0.41, "0 to 0.3 eV": 0.39, "0 to 1.5 eV": 0.32}, "shares_at_the_fermi_level_percent": {"the rest": 100}, "states_at_the_fermi_level_per_eV_per_atom_of_its_element": {"Cd 4d": 0.005}}, "ground_state": {"method": "r²SCAN", "program": "our DFT code", "energy_above_hull_meV_per_atom": 0, "magnetic_order": "none"}, "notes_on_the_results": {"notes": ["Within 1.5 eV of the Fermi level the density of states, per eV and atom and averaged over about 0.1 eV, is highest (0.41) at −0.25 eV. Within 1.5 eV of the Fermi level it is lowest (0.26) at −1.40 eV.", "The rest of the states lies in shells that aren't named, such as most elements' outer s, or in no orbital, as between the atoms. At the Fermi level it is so large that the named shells are a poor description. Most metals' empty p shells aren't projected on, so their neighbours' counts and shares take in part of that weight."]}, "run_times": {"this_property": ["Our DFT code, r²SCAN single point with density of states (5 atoms, 10×10×10 k-mesh, 18×18×18 k-mesh for the density of states): 23 s on 16 vCPUs (Intel Xeon)."]}}